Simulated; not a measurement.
{"subject": "Diffusion of one Ag adatom at a close-packed step of Pt(100)", "series": ["Adatoms at a close-packed step of Pt(100), in which the adatom changes", "Ag adatoms at a close-packed step of metals' fcc (100) faces, in which the substrate's metal changes"], "substrate": "The cell has Pt₈₀ and one adatom, in 11.10 × 12.72 Å at 84°, and is 23.7 Å high. It was cut from the fcc crystal (a = 3.926 Å in r²SCAN+rVV10), with close-packed rows along x, and its lowest 40 atoms are held. The slab is the vicinal (9 1 1) face, whose straight steps have no kinks and lie only four or five rows apart. The clean slab was relaxed in each semilocal method, also from one random shake, which found nothing lower by over 0.02 eV. No other reconstruction was tried, whatever the real face does.", "method": {"r²SCAN+rVV10": "Plane-wave PAW in the DFT code, with a cutoff of 570 eV (the middle of a smooth one), 3 × 3 k-points centred on Γ, Gaussian smearing of 0.15 eV extrapolated to zero, and a dipole correction. Sites and saddles were run without spin, unless a test of each found a lower magnetic state. Each site and saddle is converged to 0.03 eV/Å on DFT's own forces, and each saddle's DFT curvature along its path is negative or nearly zero, unless a doubt says otherwise. Forces had an SCF tolerance of 1e-6 eV an atom, which is looser than the default. Each energy had the default, and the program's search for lower electronic states.", "PBEsol": "Converged in the same way at its own lattice constant (-0.2%), with a cutoff of 420 eV. Its points began at r²SCAN+rVV10's, and it had no search of its own for other sites or paths.", "RPBE": "Converged in the same way at its own lattice constant (+1.7%), with a cutoff of 420 eV. Its points began at r²SCAN+rVV10's, and it had no search of its own for other sites or paths.", "search": "The learned potential PET-MAD-S v1.6.0, corrected to this case's 29 r²SCAN+rVV10 points, proposed the structures. From 25 unlike places it found 4 sites and traced 6 paths between sites, and 1 exchange with one surface atom, of which DFT followed the lowest if it came within about 0.6 eV of the hops. Every energy here is DFT's, but which sites a saddle joins, and the stability of each point in other directions, rest on that corrected potential. An exchange that DFT didn't follow can still end far below the adatom's lowest site.", "left_out": "The energies have no zero-point or thermal part, and no spin–orbit coupling. The cell is neutral, and the surface has no defects but those named."}, "known_errors": ["Against 5 measured barriers along steps, r²SCAN+rVV10's median error is 35% (0.27 eV), and against 10 measured Ehrlich–Schwoebel barriers it is 0.15 eV (120% of their mean size), with 0.68 eV the worst. PBEsol's are 39% and 136%, and RPBE's 30% and 98%. Always guessing the median measured value would err by 18% and 0.05 eV (44%), so both miss our marks. It was noticed afterwards that one measured descent probably counts from a trap at the step's brink. Counted so, r²SCAN+rVV10's median error falls to 0.10 eV (85%), which still misses. Real steps have kinks, at which descent can be easier. On flat faces, mostly of metals, r²SCAN+rVV10's barriers have a median error of 26% against 87 measurements, which misses our mark of 20%.", "Against 26 measured adsorption energies of metal atoms, nearly all on metals, r²SCAN+rVV10's median error is 26% (0.53 eV; always guessing the measured median gives 15%), and it binds too strongly in 21. That misses our mark of 10%.", "A harder search from other starts, begun on another potential, was made for 7 random cases of this sort (1 slower one had not ended, and may do worse). It changed none of 27 barriers by over 0.03 eV, and 1 more had a value in only one of the searches. Rearranged structures are only met by chance, and it met one over 0.1 eV below the usual search's lowest in none of those cases.", "In 4 random cases at steps, one more layer with a finer k-mesh and more vacuum changed barriers by a mean of 0.02 eV (4% of their mean size) and at most 0.05 eV, and adsorption energies by a mean of 0.01 eV (1% or less of their mean size) and at most 0.01 eV. It changed one case's Ehrlich–Schwoebel barriers by more, from +0.09 to -0.06 eV by a hop, and from -0.07 to -0.16 by exchange. Wider terraces weren't tried. "], "meanings": "An adsorption energy is from the clean slab and the free atom, and is negative where the atom binds. The terrace's hop runs along the step, between the first and second rows behind the edge's own. A barrier for descending counts from the lowest site at the brink, or from the terrace's if the brink has none. An Ehrlich–Schwoebel barrier is the descent's saddle less that of the terrace's hop. In an exchange the adatom takes the place of an atom of the edge, and pushes it out to the step's foot. Exchange on the terrace and along the foot isn't covered, though on some (100) faces it is the terrace's easier move.", "doubts": ["Some of these results are doubtful; see the notes after them."], "energies_eV": {"barrier for hopping on the terrace": {"r²SCAN+rVV10": 0.547, "PBEsol": 0.584, "RPBE": 0.412}, "barrier for hopping along the step's foot": {"r²SCAN+rVV10": 0.345, "PBEsol": 0.372, "RPBE": 0.264}, "barrier for descending by a hop": {"r²SCAN+rVV10": 0.662, "PBEsol": 0.674, "RPBE": 0.447}, "Ehrlich–Schwoebel barrier, by a hop": {"r²SCAN+rVV10": 0.149, "PBEsol": 0.098, "RPBE": 0.039}, "energy at the step's foot, from the terrace": {"r²SCAN+rVV10": -0.198, "PBEsol": -0.174, "RPBE": -0.097}, "adsorption energy at the step's foot": {"r²SCAN+rVV10": -3.65, "PBEsol": -3.506, "RPBE": -2.491}}, "agreement_between_methods": ["The barrier for hopping along the step's foot spans 0.108 eV among these 3 methods, or 33% of their mean size.", "The adsorption energy at the step's foot spans 1.159 eV among these 3 methods, or 36% of their mean size.", "They agree on the sign of each energy that more than one of them gives."], "rates_per_second": {"about": "At 25, 100, 250 and 400 °C, for crossing one copy of that saddle from the site that its barrier counts from, by transition-state theory with no tunnelling or recrossing. Every method takes r²SCAN+rVV10's prefactors, which treat the adatom alone, on a held slab, as a quantum harmonic oscillator. The prefactors haven't been checked against measurements, and an error of 0.1 eV in a barrier changes a rate 49-fold at 25 °C and 5.6-fold at 400 °C.", "hopping on the terrace": {"prefactor": "2.4e12, 2.4e12, 2.4e12, 2.4e12 (from vibrations of 2.6, 2.7 and 4.0 THz at the site, and 2.6 and 4.3 THz across the saddle)", "r²SCAN+rVV10": "1.4e3, 9.9e4, 1.3e7, 1.9e8", "PBEsol": "3.3e2, 3.1e4, 5.7e6, 1.0e8", "RPBE": "2.6e5, 6.6e6, 2.6e8, 2.0e9", "fastest_over_slowest": "8.1e2, 2.1e2, 45, 19"}, "hopping along the step's foot": {"prefactor": "3.0e12, 3.0e12, 3.0e12, 2.9e12 (from vibrations of 2.4, 2.7 and 3.8 THz at the site, and 2.0 and 4.3 THz across the saddle)", "r²SCAN+rVV10": "4.4e6, 6.5e7, 1.4e9, 7.7e9", "PBEsol": "1.5e6, 2.8e7, 7.7e8, 4.8e9", "RPBE": "1.0e8, 8.0e8, 8.5e9, 3.1e10", "fastest_over_slowest": "67, 29, 11, 6.4"}, "descending by a hop": {"prefactor": "2.5e12, 2.5e12, 2.5e12, 2.5e12 (from vibrations of 2.6, 2.7 and 4.0 THz at the site, and 2.6 and 4.3 THz across the saddle)", "r²SCAN+rVV10": "1.6e1, 2.8e3, 1.0e6, 2.7e7", "PBEsol": "1.0e1, 2.0e3, 8.0e5, 2.2e7", "RPBE": "6.9e4, 2.3e6, 1.2e8, 1.1e9", "fastest_over_slowest": "6.9e3, 1.2e3, 1.5e2, 50"}}, "sites_and_saddles_in_r²SCAN+rVV10": {"terrace site": {"nearest_neighbours_A": "2 Pt at 2.73, 2 Pt at 2.74", "distance_beyond_the_edge's_row_A": -4.08, "height_over_the_edge's_row_A": 1.96, "most_displaced_atom_of_the_slab": "Pt, by 0.07 Å", "adatom's_Bader_charge_e": 0.29, "adatom's_Hirshfeld_moment_muB": 0.0, "change_in_the_work_function_eV": -0.39, "atoms_around_the_adatom_A": "Ag 0.00 0.00 0.00; Pt -1.43 -1.15 -2.02; Pt 1.44 -1.15 -2.02; Pt 1.43 1.67 -1.64; Pt -1.42 1.67 -1.64; Pt 0.00 0.52 -3.70"}, "saddle on the terrace": {"energy_over_the_terrace_site_eV": 0.547, "nearest_neighbours_A": "1 Pt at 2.62, 1 Pt at 2.63", "distance_beyond_the_edge's_row_A": -4.06, "height_over_the_edge's_row_A": 2.28, "most_displaced_atom_of_the_slab": "Pt, by 0.07 Å", "adatom's_Bader_charge_e": 0.32, "adatom's_Hirshfeld_moment_muB": 0.0, "change_in_the_work_function_eV": -0.54, "adatom's_rough_share_of_the_motion_along_the_path": 0.98, "atoms_around_the_adatom_A": "Ag 0.00 0.00 0.00; Pt 0.00 -1.15 -2.36; Pt 0.00 1.73 -1.98; Pt 2.77 1.66 -1.96; Pt -2.77 -1.08 -2.33; Pt -2.77 1.66 -1.96; Pt 2.77 -1.09 -2.33"}, "site at the brink": {"energy_over_the_terrace_site_eV": 0.034, "nearest_neighbours_A": "2 Pt at 2.73, 2 Pt at 2.74", "distance_beyond_the_edge's_row_A": -1.33, "height_over_the_edge's_row_A": 1.92, "most_displaced_atom_of_the_slab": "Pt, by 0.06 Å", "adatom's_Bader_charge_e": 0.27, "adatom's_Hirshfeld_moment_muB": 0.0, "change_in_the_work_function_eV": -0.42, "atoms_around_the_adatom_A": "Ag 0.00 0.00 0.00; Pt 1.43 -1.13 -2.03; Pt -1.43 -1.13 -2.03; Pt -1.43 1.65 -1.66; Pt 1.43 1.65 -1.66; Pt 0.00 0.61 -3.71"}, "saddle of the descent by a hop": {"energy_over_the_terrace_site_eV": 0.696, "nearest_neighbours_A": "2 Pt at 2.63", "distance_beyond_the_edge's_row_A": 0.59, "height_over_the_edge's_row_A": 2.13, "most_displaced_atom_of_the_slab": "Pt, by 0.07 Å", "adatom's_Bader_charge_e": 0.28, "adatom's_Hirshfeld_moment_muB": 0.0, "change_in_the_work_function_eV": -0.6, "adatom's_rough_share_of_the_motion_along_the_path": 1.0, "atoms_around_the_adatom_A": "Ag 0.00 0.00 0.00; Pt 1.45 -0.25 -2.17; Pt -1.45 -0.25 -2.17; Pt 0.00 1.60 -3.51; Pt 1.39 -2.95 -2.54; Pt -1.39 -2.95 -2.55"}, "site at the step's foot": {"energy_over_the_terrace_site_eV": -0.198, "nearest_neighbours_A": "2 Pt at 2.76, 2 Pt at 2.80, 1 Pt at 2.88", "distance_beyond_the_edge's_row_A": 2.9, "height_over_the_edge's_row_A": 0.25, "most_displaced_atom_of_the_slab": "Pt, by 0.12 Å", "adatom's_Bader_charge_e": 0.32, "adatom's_Hirshfeld_moment_muB": 0.0, "change_in_the_work_function_eV": -0.25, "atoms_around_the_adatom_A": "Ag 0.00 0.00 0.00; Pt -1.44 -1.01 -2.12; Pt 1.45 -1.01 -2.12; Pt -1.41 1.70 -1.73; Pt 1.41 1.70 -1.73; Pt 0.00 -2.80 -0.67; Pt 0.00 0.53 -3.88; Pt 2.79 -2.84 -0.68; Pt -2.79 -2.84 -0.68"}, "saddle along the step's foot": {"energy_over_the_terrace_site_eV": 0.147, "nearest_neighbours_A": "1 Pt at 2.62, 1 Pt at 2.85, 1 Pt at 2.93, 1 Pt at 2.94", "distance_beyond_the_edge's_row_A": 2.57, "height_over_the_edge's_row_A": 0.58, "most_displaced_atom_of_the_slab": "Pt, by 0.24 Å", "adatom's_Bader_charge_e": 0.33, "adatom's_Hirshfeld_moment_muB": 0.0, "change_in_the_work_function_eV": -0.3, "adatom's_rough_share_of_the_motion_along_the_path": 0.98, "atoms_around_the_adatom_A": "Ag 0.00 0.00 0.00; Pt -0.01 -0.67 -2.54; Pt -0.01 2.05 -1.98; Pt 1.38 -2.41 -0.94; Pt -1.39 -2.41 -0.95; Pt 2.79 -0.57 -2.31; Pt -2.80 -0.57 -2.31; Pt 2.76 2.08 -2.03; Pt -2.77 2.07 -2.03"}}, "clean_surface": {"work_function_eV": {"r²SCAN+rVV10": 5.72, "PBEsol": 5.71, "RPBE": 5.43}}, "free_atom": {"moment_muB": {"r²SCAN+rVV10": 1.0, "PBEsol": 1.0, "RPBE": 1.0}}, "notes_on_the_results": {"doubts": ["For the terrace site, saddle on the terrace, site at the brink, saddle of the descent by a hop, site at the step's foot, saddle along the step's foot and clean slab, the program warned in r²SCAN+rVV10 that it couldn't rule out a lower magnetic state."]}, "run_times": ["r²SCAN+rVV10 relaxation of a bulk metal in the DFT code (1 atoms): 10 s on 8 vCPUs (AMD EPYC).", "r²SCAN+rVV10 relaxation of a clean slab (80 atoms): 2,589 s on 16 vCPUs (AMD EPYC).", "search for sites and paths on the learned potential PET-MAD-S v1.6.0 (81 atoms): 326 s on 8 vCPUs (AMD EPYC).", "r²SCAN+rVV10 single points that steer the search in the DFT code, 5 runs (81 atoms): 13 to 27 s each on one H100.", "search for sites and paths on the learned potential PET-MAD-S v1.6.0, corrected to the DFT points so far, 3 runs (81 atoms): 223 to 521 s each on 8 vCPUs (AMD EPYC).", "r²SCAN+rVV10 points that settle a minimum, and its search for lower states, in the DFT code, 3 runs (81 atoms): 84 to 109 s each on one H100.", "r²SCAN+rVV10 points that settle a saddle, and its search for lower states, in the DFT code, 4 runs (81 atoms): 90 to 140 s each on one H100.", "r²SCAN+rVV10 single point of a clean slab, with the search for lower states, in the DFT code (80 atoms): 2,770 s on 16 vCPUs (Intel Xeon 6975P-C).", "r²SCAN+rVV10 states of a free atom in the DFT code (1 atoms): 38 s on 8 vCPUs (AMD EPYC).", "r²SCAN+rVV10 single points for the adatom's vibrations in the DFT code, 6 runs (81 atoms): 31 to 50 s each on one H100.", "PBEsol relaxation of a bulk metal in the DFT code (1 atoms): 7 s on 8 vCPUs (AMD EPYC).", "PBEsol relaxation of a clean slab, 2 runs (80 atoms): 91 to 442 s each on 16 vCPUs (AMD EPYC, Intel Xeon).", "PBEsol single point of a clean slab, with the search for lower states, in the DFT code (80 atoms): 520 s on 16 vCPUs (Intel Xeon).", "PBEsol states of a free atom in the DFT code (1 atoms): 9 s on 8 vCPUs (AMD EPYC).", "PBEsol points that settle a minimum, and its search for lower states, in the DFT code, 3 runs (81 atoms): 28 to 50 s each on one H100.", "PBEsol points that settle a saddle, and its search for lower states, in the DFT code, 4 runs (81 atoms): 31 to 32 s each on one H100.", "RPBE relaxation of a bulk metal in the DFT code (1 atoms): 8 s on 8 vCPUs (AMD EPYC).", "RPBE relaxation of a clean slab, 2 runs (80 atoms): 91 to 524 s each on 16 vCPUs (Intel Xeon, Intel Xeon 6975P-C).", "RPBE single point of a clean slab, with the search for lower states, in the DFT code (80 atoms): 491 s on 16 vCPUs (Intel Xeon).", "RPBE states of a free atom in the DFT code (1 atoms): 10 s on 8 vCPUs (AMD EPYC).", "RPBE points that settle a minimum, and its search for lower states, in the DFT code, 3 runs (81 atoms): 41 to 42 s each on one H100.", "RPBE points that settle a saddle, and its search for lower states, in the DFT code, 4 runs (81 atoms): 33 to 41 s each on one H100."]}